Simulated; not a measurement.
{"formula": "SrSnO3", "space_group": "Imma", "property": "point defect", "of": {"defect": "Al on Sn's site"}, "method": {"name": "HSE06 supercell at one k-point, with the atoms relaxed from where r²SCAN left them after a search in PBEsol, and corrected for its size, with r²SCAN's changes of energy in a larger supercell of 130 atoms", "program": "VASP 6.6.1, with our DFT code for the band gap and the permittivities, and pydefect 0.10.1 for the correction", "known_error": "Only two deep acceptors' levels were checked, which were 0.06 and 0.13 eV deeper than measured; it binds localised holes less deeply than our study in r²SCAN, by up to 2 eV in the widest gaps; those tests had no larger supercell and no relaxation in the hybrid."}, "notes": ["Charges from +3 to −1 were calculated, in a supercell of 60 atoms whose images lie 9.9 Å apart. There, at one mean-value k-point, away from Γ, VASP relaxed 31 defect structures with PBEsol, and then, with r²SCAN, the best at each charge that the defect held. A relaxation stops, often at its first step in the second functional, once it is predicted to gain under 4 meV more in the first or 8 meV in the second, and that gain is counted. One that runs out of steps may have up to 50 meV left. The size correction (after Kumagai and Oba) uses a static permittivity of 13 to 22 by axis.", "This Al has no valence electron left to give once the defect's charge is −1, so at +1 and +3 the further holes are on the host's atoms. Only the nearest neighbours are listed, so longer bonds may be left out.", "The remaining notes are on the crystal's structure and ground state.", "The gap in r²SCAN is typically 20 to 30% too narrow, by our tests."], "caution": "Some of these results are doubtful; see the notes after them.", "structure": {"cell": {"a": 5.717, "b": 8.051, "c": 5.763}, "sites": [["Sr", "4e", 0, 0.25, 0.4927], ["Sn", "4a", 0, 0, 0], ["O", "4e", 0, 0.25, 0.9268], ["O", "8g", 0.25, 0.0402, 0.25]], "relaxed_in": "r²SCAN", "starting_structure": "a calculated one from the Materials Project"}, "values": {"host_band_gap_eV": 3.47, "stable_charges": null, "transition_levels": [{"charges": "+1/-1", "above_valence_band_eV": 1.0, "below_conduction_band_eV": 2.47}]}, "ground_state": {"method": "r²SCAN", "program": "our DFT code", "energy_above_hull_meV_per_atom": 0, "magnetic_order": "none"}, "notes_on_the_results": {"notes": ["The perfect crystal gains by a distortion that a defect or a carrier set off in another calculation, so it is probably unstable at 0 K, and these numbers are for the undistorted form.", "VASP then relaxed the perfect cell and six of the defect's structures in HSE06, on the same lattice. The perfect cell's atoms hardly moved. The valence-band top is the perfect cell's highest level, moved by r²SCAN's step from its k-point to the true top, and the gap of 3.5 eV is HSE06's by our DFT code. These values leave out spin–orbit coupling, which hardly changes the ground state's gap.", "A charge of +3 isn't counted, since its last carriers may belong to the host, and stay near the defect only in so small a cell. But it may be a real state of the defect.", "With r²SCAN, VASP also relaxed the states that are stable or nearly so in a larger supercell, of 130 atoms whose images lie 12.7 Å apart, and corrected them likewise. That changed their energies by +0.11 eV at +2, +0.06 eV at +1, 0.00 eV at 0 and −0.05 eV at −1. HSE06 wasn't run in that cell, and its energies at those charges are given the same changes.", "As the Fermi level rises through the gap, the defect's charge seems to go from +3 to +1, then −1. (+3/+1) isn't settled, and came out 0.67 eV above the valence-band top and 2.80 eV below the conduction-band bottom. It takes more than one electron at once, but there the charge +2 lies 0.07 eV higher, so near that a negative U isn't shown. (+1/−1) lies 1.00 eV above the valence-band top and 2.47 eV below the conduction-band bottom. It takes more than one electron at once (negative U), and there the charge 0 lies 0.29 eV higher.", "Counting from the valence-band top, the study from r²SCAN's energies, in the same gap, has (+2/0) unsettled at 0.72 eV; (0/−1) at 1.05 eV. That study's energy at a charge of 0 isn't plain r²SCAN's, whose self-interaction tends to spread a carrier. The trapped hole's energy is taken from its orbital, as calculated in the same structure without that carrier.", "At a charge of −1, it has 6 O at 1.98 Å, where Sn had 6 O at 2.06 Å. At a charge of +1, it has 6 O at 1.80 to 2.16 Å, where Sn had 6 O at 2.06 Å, and lies 0.3 Å off the site, and one O atom has moved 1.2 Å off its site, and two O have formed a bond of 1.50 Å. At a charge of +3, it has 4 O at 1.72 to 1.83 Å, where Sn had 6 O at 2.06 Å (of which 2 O are now 2.28 to 2.65 Å away), and lies 0.6 Å off the site, and one O atom has moved 1.7 Å off its site, and two O have formed a bond of 1.42 Å.", "The defect's own relaxation in HSE06 gained 1.81 eV at +3, 0.06 eV at +2, 0.04 eV at +1, 0.27 eV at 0 and 0.01 eV at −1. With self-interaction taken out, the study in r²SCAN traps a hole 1.05 eV from the valence-band top, at a charge of 0. Methods can differ by half an eV or more on such a carrier, even on one structure.", "The following capture's numbers are only for information, and aren't settled, since one of its two states isn't counted as stable. At a charge of 0 the defect can capture an electron from the conduction-band bottom, which frees 2.77 eV. The atoms then move, by 2.8 amu^½ Å in mass-weighted distance, and give 1.23 eV to phonons, so the emission peaks at 1.54 eV. Of that relaxation, 0.43 eV is the correction for the cell's size, mostly for the ions' polarisation beyond it. The motion and its forces are only those within the cell. By the forces that set off that motion, the phonons' mean energy is 55 meV, and so the Huang–Rhys factor is 22. That makes the band 0.61 eV wide at half its height in the cold, and 0.69 eV at 300 K. The two states' parabolas cross 0.48 eV up, which is the classical barrier to capture without light. Any error in HSE06's gap passes into these energies. This capture is at the level (0/−1), 0.71 eV above the valence-band top and 2.77 eV below the conduction-band bottom. That isn't among the levels above, since the state at a charge of 0 misses being stable by 0.29 eV where it comes nearest. In that state, with one unpaired electron and 65% of the atoms' spin on one O, it has 6 O at 1.89 to 2.01 Å, where Sn had 6 O at 2.06 Å.", "HSE06 often makes so wide a gap too narrow, by a few tenths of an eV or, in the widest, by over 2 eV, so levels may lie further from one edge or both than is given, and one just inside the true gap may be missed.", "Another form of this crystal is 4 meV per atom lower, so this one may be unstable to a distortion that this supercell can't hold."]}, "run_times": {"this_property": ["Our DFT code, r²SCAN single point (10 atoms, 4×4×4 k-mesh): 7 s on 4 vCPUs (AMD EPYC).", "Our DFT code, HSE06 single point with band energies (10 atoms, 4×4×4 k-mesh, bands at 1 k-point): 32 s on 16 vCPUs (AMD EPYC).", "Our DFT code, r²SCAN single point with band energies (10 atoms, 5×5×5 k-mesh, bands at 4 k-points): 8 s on 4 vCPUs (AMD EPYC).", "Our DFT code, r²SCAN DFPT Γ-point phonons, permittivity and Born charges with their ground state (10 atoms, 5×5×5 k-mesh, further k-points of its own for the field's response): 25 s on 16 vCPUs (AMD EPYC).", "pydefect, finite-size charge corrections, 48 runs: 2 to 4 s each on 4 vCPUs, summing to 2.0 min.", "Its runs, timed or not, include those on the perfect crystal, and the semilocal search for the defect's structures."]}}